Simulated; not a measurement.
{"title": "Selective deposition: binding and first reactions of Ru(PhEt)(Et-chd) [(1-ethyl-1,4-cyclohexadiene)(ethylbenzene)ruthenium] on bare amorphous Al₂O₃", "notation": "A star marks what is bound to the surface. PhEt is ethylbenzene and Et-chd is 1-ethyl-1,4-cyclohexadiene.", "series": [{"series": "Selective deposition: Ru(PhEt)(Et-chd) [(1-ethyl-1,4-cyclohexadiene)(ethylbenzene)ruthenium] on each surface", "what_changes": "the surface"}, {"series": "Selective deposition: each precursor on bare amorphous Al₂O₃", "what_changes": "the precursor"}], "method": {"slab": "The slab was cut from a glass that the learned potential PET-MAD-S 1.6 quenched from the melt, and that r²SCAN+rVV10 relaxed to zero stress. Its lower part is held, and carries three split water molecules. That potential placed the water, and annealed the slab, and r²SCAN+rVV10 then chose among several forms. For this record DFT relaxed all but the 52 held atoms of the slab's 99 (Al₃₆H₆O₅₇), in a periodic cell of 10.36 by 10.70 Å at 90° (1.11 nm²) that is 32.5 Å high.", "dft": "Plane-wave PAW DFT, with a cutoff of 540 eV (around which the plane waves fade out), the Γ point alone, Gaussian smearing of 0.01 eV and a dipole correction. Each gas is one molecule in a box, at the same cutoff. Structures were converged on r²SCAN+rVV10's own forces, to 0.03 eV/Å unless a doubt says otherwise, by our optimiser, in which a learned potential only chooses the next point. Each energy is then a single point with a search for lower electronic states, magnetic ones included. The values in HSE06-D3(BJ), optB88-vdW, rev-vdW-DF2 and ωB97M-V are such single points on r²SCAN+rVV10's structures, and not those methods' own minima or saddles.", "search_for_poses": "Poses of the whole molecule were proposed by the learned potential PET-MAD-S 1.6.0 and another learned potential, from 240 starts and by brief heating. DFT relaxed 7 of the lowest. The bound state is the lowest that stayed whole, of those and of the reactions' own starts, and a lower one may exist.", "search_for_reactions": "The sorts of reaction were chosen by rule, from the molecule's groups and the face's sites. Each was searched with the potential PET-MAD (PET-MAD-S 1.6, learned from r²SCAN without spin), with D3(BJ) added, from many docked starts at a few sites of each kind and from the lowest poses, by climbing from half-made bonds and by driving them. A second search with a learned potential proposed further paths. DFT followed the likeliest paths of the likeliest sorts, going by their tops and by how firmly their products are held. A product is its own path's, where one was joined, and a lower one may lie at another site. A saddle has a negative curvature in DFT, and was followed down on both sides. No barrier was searched for between the gas, the bound state and a path's own start. A lower path, or another reaction altogether, may exist.", "warnings": "The optimiser's points go through the program's interface for dynamics, which can warn of a trajectory's energy whenever the search jumps to an unrelated structure. A real change of electronic state at a given structure shows against its single point, and is then listed as a doubt.", "states": "All of these are r²SCAN+rVV10's, unless a key names another method. An atom's number is its place in the cell, and a bonded neighbour is any atom within about 1.3 times the sum of the covalent radii, which at a saddle can be a mere contact. Energies count from the surface before the step, with any arriving gas far away. An imaginary wavenumber is from DFT's curvature along a direction that the optimiser's model gave, so its size is a lower limit. A slab's gap and edges are those of the whole thin slab at its k-points, surface states and underside included, so they aren't the material's own. Where a molecule has no bound empty level, its LUMO is a state of its box. The dipole is the whole cell's, and is positive where its positive end is on top. Lists of vibrations hold the other atoms still, and so can give a smaller imaginary one. Positions are those of the molecule and the atoms that hold it, with the vacuum along +z."}, "known_errors": ["This method's transition states missed our check against measurements: r²SCAN+rVV10 put 18 of 19, mostly of small molecules on silicon and metals, lower against the gas than experiments do, and was off by 0.38 eV on average (76% of their mean size, or 3.7 decades in a rate at 250 °C), and rev-vdW-DF2 by 0.30 eV (59%). A second check judged r²SCAN+rVV10's mean errors by pass marks that we fixed beforehand. Its measurements are mostly of small molecules, and its desorptions mostly of weakly bound ones, near 200 K. The 55 free-energy barriers to desorption from metals were 22% off, mostly too high, which passes, but is no better than guessing one value for all (rev-vdW-DF2 was 30% off, mostly too low, and misses). Without Au and Ag r²SCAN+rVV10's error is 32%, which would miss. The 31 on bare oxides and graphite were 18% off, which passes (rev-vdW-DF2 was 29% off, and misses). The 20 prefactors of desorption were 1.5 decades off, mostly too high, which only just passes, but is no better than guessing one value for all. The 16 free-energy barriers to a first reaction on metals were 26% off, mostly too low, which misses (rev-vdW-DF2 was 26% off, mostly too low, and misses). The 14 free-energy barriers to a layer's decomposition on metals were 51% off, mostly too high, which misses, and is no better than guessing one value for all (rev-vdW-DF2 was 50% off, and misses). The worst was four times too high, in a perfect layer that left its fragments no free site, and 3 more layers gave no value. The 10 chances that a precursor reacts at a collision were 4.2 decades off, too high in 8, which misses, and is no better than guessing one value for all (rev-vdW-DF2 was 4.0 decades off, too high in 8, and misses). About half of those references are our estimates from the dose that saturates a face, whereas the calculation is for its best site. The 12 chances that H₂ or CH₄ reacts at a collision with a metal were 1.6 decades off, too high in 12, which passes (rev-vdW-DF2 was 1.0 decades off, too high in 10, and passes). The 43 full layers' densities were 27% off, which misses. On metals the outcome was right for 42 of 43 molecules that react on heating, and 18 of 27 that leave whole, which misses. Another 5 of its slowest cases hadn't ended. No rate was checked for a precursor of Mo, Ru or Hf, on a native oxide, or for any precursor on a layer.", "In r²SCAN+rVV10, 39 bound states moved by 0.02 eV on average (1% of the binding), and by 0.2 eV at most. The tops of 34 fastest reactions moved by 0.11 eV (11% of the barrier): four were lower by 0.1 to 0.5 eV, and three were higher, the worst by 0.8 and 1.2 eV. Once a slower reaction's top fell by 0.5 eV, which made it the fastest. Both searches share their potentials and their rules for sites, so they can miss the same path.", "Outside the rates, energies are electronic ones, extrapolated to no smearing, with no zero-point, thermal or entropy terms and no spin–orbit coupling. They hold for this slab and coverage, and the slab's size wasn't varied for this case.", "The face is one ideal slab, without steps, defects or impurities other than any that its description names, and it carries one such molecule in each cell.", "These are calculated steps on ideal slabs, and no forecast of whether or where a film grows, even where the methods agree. A rule that we built on such steps called 22 of 50 published cases of selective deposition rightly (44%), where always saying “no selectivity” gets 25."], "doubts": ["This is one patch of 1.1 nm² of one glass, whose sites differ from each other and from other patches'.", "Some of these results are doubtful; see the notes after them."], "binding": {"value": {"quantity": "adsorption energy, which is negative where it binds. With its sign turned it's the barrier to desorption, if none lies in the way of adsorption", "eV": {"r²SCAN+rVV10": -1.79, "HSE06-D3(BJ)": -1.98, "optB88-vdW": -2.09, "rev-vdW-DF2": -1.73, "ωB97M-V": -2.1}, "agreement": "The slab's 5 methods with dispersion agree on the sign, and span 0.37 eV, or 21% of r²SCAN+rVV10's value."}, "relaxed_poses_above_the_lowest_in_r²SCAN+rVV10_eV": "0.00, 0.04, 0.08, 0.08, 0.33, 0.69, 0.71. These are the relaxations' own energies, before any search for a lower magnetic state.", "held_by": "1 bond between its Ru and the face's Al", "shortest_distances_Å": {"its Ru to the face's Al": 2.59}, "its_most_stretched_bond": "Ru–C, by 4%", "states": {"the surface alone": {"bonded_neighbours_Å": {"Al75": "O77 1.69, O90 1.70, O79 1.79, O67 1.87"}, "bader_charges_e": {"Al75": 2.56}, "gap_eV": {"r²SCAN+rVV10": 4.33, "HSE06-D3(BJ)": 5.39}, "band_edges_from_the_vacuum_eV": {"r²SCAN+rVV10": {"highest_filled": -7.2, "lowest_empty": -2.87}, "HSE06-D3(BJ)": {"highest_filled": -8.03, "lowest_empty": -2.64}}, "dipole_e_Å": -0.65}, "the free molecule": {"bonded_neighbours_Å": {"Ru100": "10 C at 2.15 to 2.27", "C122": "H132 1.09, C121 1.42, C123 1.51, Ru100 2.16"}, "bader_charges_e": {"Ru100": 0.64, "C122": -0.13}, "homo_lumo_gap_eV": {"r²SCAN+rVV10": 3.07, "HSE06-D3(BJ)": 3.81}}, "the bound molecule": {"bonded_neighbours_Å": {"Al75": "O90 1.74, O77 1.79, O79 1.82, Ru100 2.59", "Ru100": "10 C at 2.16 to 2.32, Al75 2.59", "C122": "H132 1.08, C121 1.41, C123 1.51, Ru100 2.24"}, "bader_charges_e": {"Al75": 2.46, "Ru100": 0.21, "C122": -0.14, "sum over the atoms from the gas": 0.13}, "gap_eV": {"r²SCAN+rVV10": 3.33, "HSE06-D3(BJ)": 4.21}, "dipole_e_Å": 0.76}}, "vibrations": {"method": "r²SCAN+rVV10, harmonic, with imaginary wavenumbers written as negative", "moving_atoms": "C16H22ORu", "zero_point_energy_less_the_reactants_eV": 0.08, "wavenumbers_per_cm": [3194, 3179, 3159, 3155, 3151, 3147, 3138, 3105, 3104, 3102, 3091, 3090, 3088, 3057, 3052, 3050, 3015, 3015, 3010, 3000, 2955, 2922, 1560, 1528, 1511, 1499, 1498, 1492, 1489, 1487, 1481, 1477, 1469, 1466, 1461, 1447, 1399, 1394, 1391, 1365, 1356, 1335, 1331, 1324, 1306, 1270, 1266, 1256, 1225, 1214, 1194, 1173, 1163, 1153, 1122, 1108, 1086, 1075, 1072, 1044, 1041, 1040, 1018, 1011, 998, 983, 978, 970, 969, 957, 954, 947, 914, 912, 901, 831, 829, 821, 811, 804, 792, 771, 705, 690, 624, 617, 583, 569, 529, 494, 490, 473, 421, 396, 388, 378, 365, 351, 312, 308, 286, 280, 262, 252, 235, 223, 212, 182, 164, 130, 118, 102, 95, 88, 73, 50, 38, 30, 26, 22]}, "positions_Å": "Al75 -1.01 2.54 15.64; O77 -1.23 0.96 14.82; O79 0.22 2.90 14.34; O90 -1.67 4.13 15.38; Ru100 -0.51 1.76 18.06; C101 3.42 4.36 18.24; C102 1.90 4.17 18.31; C103 1.53 2.72 18.24; C104 1.48 2.07 16.98; C105 1.19 0.68 16.89; C106 0.88 -0.04 18.05; C107 0.99 0.58 19.32; C108 1.32 1.94 19.41; H109 3.91 3.86 19.08; H110 3.81 3.96 17.31; H111 3.67 5.42 18.28; H112 1.43 4.69 17.46; H113 1.49 4.61 19.22; H114 1.74 2.66 16.10; H115 1.16 0.16 15.94; H116 0.61 -1.09 17.95; H117 0.78 0.01 20.22; H118 1.37 2.42 20.37; C119 -3.57 -1.36 19.39; C120 -2.19 -0.81 19.00; C121 -2.25 0.68 18.83; C122 -2.63 1.24 17.59; C123 -3.21 2.64 17.64; C124 -2.05 3.36 18.31; C125 -1.67 2.82 19.55; C126 -2.41 1.59 20.04; H127 -3.52 -2.44 19.52; H128 -3.92 -0.92 20.33; H129 -4.30 -1.14 18.62; H130 -1.87 -1.28 18.07; H131 -1.46 -1.08 19.77; H132 -2.86 0.57 16.77; H133 -4.15 2.70 18.21; H134 -3.41 3.05 16.65; H135 -1.77 4.36 18.00; H136 -1.06 3.39 20.23; H137 -1.92 1.16 20.91; H138 -3.46 1.79 20.31"}, "reactions": [{"sort": "loss of its Et-chd to the gas", "equation": "Ru(PhEt)(Et-chd) → Ru(PhEt)* + Et-chd (path 1 of 2)", "reacting_bonds": {"where_the_path's_search_began": "at an O atom bonded to three Al", "bonds_to_form": ["Ru100–O90"], "bonds_to_break": ["Ru100–C121", "Ru100–C122", "Ru100–C124", "Ru100–C125"]}, "outcome": "Three saddles were found on the path.", "doubts": ["Some of these results are doubtful; see the notes after them."], "values": [{"quantity": "barrier, from the bound molecule to the highest saddle", "eV": {"r²SCAN+rVV10": 1.91, "HSE06-D3(BJ)": 1.79, "optB88-vdW": 1.82, "rev-vdW-DF2": 2.01, "ωB97M-V": 1.9}, "agreement": "The slab's 5 methods with dispersion span 0.22 eV, or 12% of r²SCAN+rVV10's value."}, {"quantity": "energy of the highest saddle, from the reactants apart", "eV": {"r²SCAN+rVV10": 0.12, "HSE06-D3(BJ)": -0.19, "optB88-vdW": -0.28, "rev-vdW-DF2": 0.28, "ωB97M-V": -0.21}, "agreement": "The slab's 5 methods with dispersion disagree on the sign, and span 0.56 eV, or 467% of r²SCAN+rVV10's value."}, {"quantity": "reaction energy with all the products on the surface, from the reactants apart", "eV": {"r²SCAN+rVV10": -0.68, "HSE06-D3(BJ)": -1.08, "optB88-vdW": -1.0, "rev-vdW-DF2": -0.49, "ωB97M-V": -1.07}, "agreement": "The slab's 5 methods with dispersion agree on the sign, and span 0.59 eV, or 87% of r²SCAN+rVV10's value."}, {"quantity": "reaction energy with the by-product in the gas, from the reactants apart", "eV": {"r²SCAN+rVV10": 0.25, "HSE06-D3(BJ)": -0.01, "optB88-vdW": 0.17, "rev-vdW-DF2": 0.38, "ωB97M-V": 0.01}, "agreement": "The slab's 5 methods with dispersion lie on both sides of zero, and span 0.39 eV, or 156% of r²SCAN+rVV10's value."}, {"quantity": "desorption energy of the by-product, which includes the surface's relaxation afterwards, with no barrier searched for", "eV": {"r²SCAN+rVV10": 0.93, "HSE06-D3(BJ)": 1.07, "optB88-vdW": 1.17, "rev-vdW-DF2": 0.86, "ωB97M-V": 1.08}, "agreement": "The slab's 5 methods with dispersion agree on the sign, and span 0.31 eV, or 33% of r²SCAN+rVV10's value."}], "states": [{"state": "the path's start", "is": "a minimum", "energy_eV": -1.08, "lengths_Å": {"Ru100–O90": 2.3, "Ru100–C121": 2.14, "Ru100–C122": 2.2, "Ru100–C124": 2.15, "Ru100–C125": 2.12}, "bonded_neighbours_Å": {"O90": "Al75 1.78, Al89 1.81, Al54 2.05, Ru100 2.30", "Ru100": "C125 2.12, C121 2.14, C124 2.15, C122 2.20, C105 2.31, C104 2.44, O90 2.30", "C121": "C122 1.41, C120 1.50, C126 1.52, Ru100 2.14", "C122": "H132 1.09, C121 1.41, C123 1.52, Ru100 2.20", "C124": "H135 1.09, C125 1.41, C123 1.51, Ru100 2.15", "C125": "H136 1.08, C124 1.41, C126 1.51, Ru100 2.12"}, "bader_charges_e": {"O90": -1.64, "Ru100": 0.25, "C121": -0.09, "C122": -0.17, "C124": -0.08, "C125": -0.12, "sum over the atoms from the gas": 0.03}, "gap_eV": {"r²SCAN+rVV10": 2.05, "HSE06-D3(BJ)": 3.01}, "dipole_e_Å": 0.08, "other_bonds_since_the_reactants": "Al63–O77 formed, and Ru100–C103, Ru100–C106, Ru100–C107 and Ru100–C108 parted"}, {"state": "saddle 1", "is": "a saddle", "energy_eV": 0.05, "lengths_Å": {"Ru100–O90": 2.21, "Ru100–C121": 2.1, "Ru100–C122": 2.16, "Ru100–C124": 3.02, "Ru100–C125": 2.98}, "angles_deg": {"C121–Ru100–O90": 97, "C122–Ru100–O90": 88, "C124–Ru100–O90": 138, "C125–Ru100–O90": 150}, "imaginary_wavenumber_per_cm": 116, "bonded_neighbours_Å": {"O90": "Al75 1.79, Al89 1.81, Al54 2.18, Ru100 2.21", "Ru100": "C121 2.10, C122 2.16, C105 2.26, C104 2.45, C106 2.47, O90 2.21", "C121": "C122 1.43, C120 1.51, C126 1.52, Ru100 2.10", "C122": "H132 1.09, C121 1.43, C123 1.52, Ru100 2.16, Al75 2.51", "C124": "H135 1.09, C125 1.34, C123 1.50", "C125": "H136 1.08, C124 1.34, C126 1.50"}, "bader_charges_e": {"O90": -1.58, "Ru100": 0.27, "C121": -0.09, "C122": -0.24, "C124": -0.05, "C125": -0.07}, "gap_eV": {"r²SCAN+rVV10": 1.79, "HSE06-D3(BJ)": 2.97}, "dipole_e_Å": 0.14, "other_bonds_since_the_reactants": "Al63–O77 and Al75–C122 formed, and Ru100–C103, Ru100–C107 and Ru100–C108 parted"}, {"state": "intermediate 1", "is": "a minimum", "energy_eV": -1.35, "lengths_Å": {"Ru100–O90": 2.41, "Ru100–C121": 2.14, "Ru100–C122": 2.17, "Ru100–C124": 3.83, "Ru100–C125": 3.79}, "bonded_neighbours_Å": {"O90": "Al75 1.77, Al89 1.81, Al54 2.09", "Ru100": "8 C at 2.14 to 2.31, Al75 2.49", "C121": "C122 1.44, C120 1.52, C126 1.52, Ru100 2.14", "C122": "H132 1.09, C121 1.44, C123 1.52, Ru100 2.17", "C124": "H135 1.09, C125 1.33, C123 1.49", "C125": "H136 1.09, C124 1.33, C126 1.50"}, "bader_charges_e": {"O90": -1.64, "Ru100": 0.35, "C121": -0.11, "C122": -0.2, "C124": -0.03, "C125": -0.05}, "gap_eV": {"r²SCAN+rVV10": 2.53, "HSE06-D3(BJ)": 3.42}, "dipole_e_Å": 0.06, "other_bonds_since_the_reactants": "Al63–O77 and Al75–Ru100 formed"}, {"state": "saddle 2", "is": "a saddle", "energy_eV": -0.28, "lengths_Å": {"Ru100–O90": 2.19, "Ru100–C121": 3.2, "Ru100–C122": 2.53, "Ru100–C124": 4.52, "Ru100–C125": 4.89}, "angles_deg": {"C121–Ru100–O90": 100, "C122–Ru100–O90": 91, "C124–Ru100–O90": 111, "C125–Ru100–O90": 117}, "imaginary_wavenumber_per_cm": 55, "bonded_neighbours_Å": {"O90": "Al89 1.80, Al75 1.82, Al54 1.96, Ru100 2.19", "Ru100": "C104 2.13, C103 2.15, C105 2.16, C108 2.17, C107 2.32, C106 2.38, C122 2.53, O90 2.19", "C121": "C122 1.35, C126 1.50, C120 1.50", "C122": "H132 1.10, C121 1.35, C123 1.50, Ru100 2.53", "C124": "H135 1.09, C125 1.33, C123 1.49", "C125": "H136 1.09, C124 1.33, C126 1.50"}, "bader_charges_e": {"O90": -1.62, "Ru100": 0.18, "C121": -0.02, "C122": -0.1, "C124": -0.03, "C125": -0.04}, "gap_eV": {"r²SCAN+rVV10": 1.9, "HSE06-D3(BJ)": 2.95}, "dipole_e_Å": 0.1, "other_bonds_since_the_reactants": "Al63–O77 formed"}, {"state": "intermediate 2", "is": "a minimum", "energy_eV": -0.31, "lengths_Å": {"Ru100–O90": 2.19, "Ru100–C121": 3.33, "Ru100–C122": 2.52, "Ru100–C124": 4.67, "Ru100–C125": 5.13}, "other_bonds_since_the_reactants": "Al63–O77 and Ru100–H132 formed"}, {"state": "saddle 3", "is": "a saddle", "energy_eV": 0.12, "lengths_Å": {"Ru100–O90": 2.1, "Ru100–C121": 4.35, "Ru100–C122": 3.8, "Ru100–C124": 5.81, "Ru100–C125": 5.65}, "angles_deg": {"C121–Ru100–O90": 81, "C122–Ru100–O90": 74, "C124–Ru100–O90": 88, "C125–Ru100–O90": 143}, "imaginary_wavenumber_per_cm": 65, "bonded_neighbours_Å": {"O90": "Al89 1.82, Al75 1.84, Al54 2.05, Ru100 2.10", "Ru100": "O90 2.10, C108 2.12, C105 2.13, C104 2.15, C103 2.16, C106 2.34, C107 2.34", "C121": "C122 1.33, C126 1.50, C120 1.50", "C122": "H132 1.09, C121 1.33, C123 1.49", "C124": "H135 1.09, C125 1.33, C123 1.49", "C125": "H136 1.09, C124 1.33, C126 1.50"}, "bader_charges_e": {"O90": -1.59, "Ru100": 0.12, "C121": -0.04, "C122": -0.04, "C124": -0.03, "C125": -0.04}, "gap_eV": {"r²SCAN+rVV10": 1.45, "HSE06-D3(BJ)": 2.51}, "dipole_e_Å": 0.0, "other_bonds_since_the_reactants": "Al63–O77 formed"}, {"state": "the path's end", "is": "a minimum", "energy_eV": -0.68, "lengths_Å": {"Ru100–O90": 2.17, "Ru100–C121": 5.03, "Ru100–C122": 4.66, "Ru100–C124": 5.78, "Ru100–C125": 5.74}, "bonded_neighbours_Å": {"O90": "Al89 1.80, Al75 1.81, Al54 2.04, Ru100 2.17", "Ru100": "C108 2.14, C103 2.17, C105 2.17, C104 2.17, C107 2.30, C106 2.33, O90 2.17, O81 2.20", "C121": "C122 1.33, C126 1.50, C120 1.50", "C122": "H132 1.09, C121 1.33, C123 1.49", "C124": "H135 1.09, C125 1.33, C123 1.49", "C125": "H136 1.09, C124 1.33, C126 1.50"}, "bader_charges_e": {"O90": -1.62, "Ru100": 0.13, "C121": -0.05, "C122": -0.05, "C124": -0.03, "C125": -0.04}, "gap_eV": {"r²SCAN+rVV10": 2.28, "HSE06-D3(BJ)": 3.06}, "dipole_e_Å": -0.09, "other_bonds_since_the_reactants": "Al63–O77 and O81–Ru100 formed"}, {"state": "the surface after the step", "is": "a minimum", "lengths_Å": {"Ru100–O90": 2.16}, "bonded_neighbours_Å": {"O90": "Al89 1.80, Al75 1.81, Al54 2.03, Ru100 2.16", "Ru100": "C108 2.14, C105 2.16, C103 2.16, C104 2.17, C107 2.30, C106 2.34, O90 2.16, O81 2.20"}, "bader_charges_e": {"O90": -1.62, "Ru100": 0.14}, "gap_eV": {"r²SCAN+rVV10": 2.28, "HSE06-D3(BJ)": 3.08}, "band_edges_from_the_vacuum_eV": {"r²SCAN+rVV10": {"highest_filled": -4.36, "lowest_empty": -2.08}, "HSE06-D3(BJ)": {"highest_filled": -4.79, "lowest_empty": -1.71}}, "dipole_e_Å": -0.07, "other_bonds_since_the_reactants": "Al63–O77 and O81–Ru100 formed"}, {"state": "the leaving gas", "is": "a molecule of C₈H₁₂", "bonded_neighbours_Å": {"C121": "C122 1.33, C120 1.50, C126 1.50", "C122": "H132 1.09, C121 1.33, C123 1.50", "C124": "H135 1.09, C125 1.33, C123 1.49", "C125": "H136 1.09, C124 1.33, C126 1.49"}, "bader_charges_e": {"C121": -0.03, "C122": -0.04, "C124": -0.03, "C125": -0.03}, "homo_lumo_gap_eV": {"r²SCAN+rVV10": 5.22, "HSE06-D3(BJ)": 5.6}}], "vibrations_at_its_top": {"method": "r²SCAN+rVV10, harmonic, with imaginary wavenumbers written as negative", "moving_atoms": "C16H22ORu", "zero_point_energy_less_the_reactants_eV": -0.02, "wavenumbers_per_cm": [3181, 3170, 3164, 3155, 3146, 3142, 3128, 3121, 3102, 3096, 3085, 3083, 3061, 3022, 3017, 3010, 3009, 2969, 2963, 2951, 2942, 2937, 1737, 1689, 1543, 1512, 1500, 1498, 1489, 1482, 1479, 1474, 1467, 1456, 1449, 1424, 1419, 1404, 1394, 1392, 1385, 1359, 1343, 1336, 1328, 1325, 1276, 1261, 1214, 1212, 1195, 1191, 1173, 1157, 1153, 1100, 1094, 1072, 1068, 1041, 1038, 1009, 1004, 989, 977, 974, 972, 967, 956, 954, 937, 931, 905, 898, 890, 817, 801, 794, 784, 769, 734, 680, 674, 668, 615, 573, 559, 536, 490, 483, 462, 451, 415, 408, 386, 373, 363, 333, 312, 271, 250, 226, 216, 186, 150, 129, 112, 88, 85, 79, 69, 56, 45, 44, 37, 33, 29, 16, 7, -76]}, "positions_Å": {"saddle 3": "Al54 9.87 4.60 13.85; Al75 8.74 2.52 15.04; Al89 7.70 5.81 15.13; O90 8.66 4.30 15.48; Ru100 7.78 3.33 17.12; C101 7.83 -0.25 20.03; C102 8.27 0.52 18.78; C103 7.55 1.83 18.66; C104 6.34 1.96 17.94; C105 5.76 3.25 17.77; C106 6.22 4.39 18.51; C107 7.40 4.27 19.23; C108 8.11 3.03 19.20; H109 8.02 0.33 20.93; H110 6.77 -0.47 19.99; H111 8.37 -1.19 20.11; H112 8.09 -0.08 17.88; H113 9.35 0.71 18.81; H114 5.91 1.11 17.43; H115 4.90 3.35 17.11; H116 5.71 5.34 18.42; H117 7.84 5.14 19.71; H118 9.11 2.97 19.63; C119 12.66 5.70 18.38; C120 11.52 4.71 18.66; C121 11.93 3.28 18.43; C122 11.50 2.61 17.36; C123 11.91 1.21 17.01; C124 12.84 0.61 18.01; C125 13.27 1.26 19.08; C126 12.88 2.67 19.42; H127 12.31 6.73 18.46; H128 13.47 5.58 19.09; H129 13.06 5.54 17.38; H130 10.66 4.93 18.01; H131 11.17 4.84 19.69; H132 10.87 3.13 16.65; H133 12.39 1.19 16.02; H134 11.02 0.57 16.88; H135 13.17 -0.41 17.81; H136 13.95 0.77 19.77; H137 12.45 2.72 20.43; H138 13.79 3.29 19.49", "the surface after the step": "Al54 9.87 4.62 13.86; Al75 8.60 2.61 14.97; Al89 7.80 5.89 15.14; O90 8.66 4.35 15.47; Ru100 7.02 3.56 16.62; C101 7.91 -0.01 19.44; C102 8.04 0.71 18.10; C103 7.29 2.01 18.12; C104 5.91 2.07 17.75; C105 5.23 3.31 17.81; C106 5.82 4.47 18.41; C107 7.17 4.43 18.74; C108 7.91 3.23 18.54; H109 8.32 0.59 20.25; H110 6.86 -0.21 19.67; H111 8.45 -0.96 19.42; H112 7.65 0.08 17.30; H113 9.09 0.90 17.87; H114 5.41 1.20 17.36; H115 4.22 3.37 17.40; H116 5.25 5.39 18.48; H117 7.67 5.32 19.10; H118 8.98 3.22 18.74"}, "notes_on_the_results": {"doubts": ["In saddle 3 the molecule comes within 2.7 Å of its periodic image, so the values are those of a crowded layer.", "At saddle 3 none of the step's own bonds is clearly forming or breaking: each is either well beyond a bond's length or little changed by the unstable mode, in which Ru100 moves most. So it's either a very loose saddle or that of another motion on the way, such as a group's turning. Values that rest on it are this path's, and a better path may lie lower."]}}, {"sort": "loss of its Et-chd to the gas", "equation": "Ru(PhEt)(Et-chd) → Ru(PhEt)* + Et-chd (path 2 of 2)", "outcome": "DFT joined no sound path from the reactants to the product. A further search near the proposed top found a saddle.", "doubts": ["Some of these results are doubtful; see the notes after them."], "values": [{"quantity": "barrier, from the bound molecule to the highest saddle", "eV": {"r²SCAN+rVV10": 2.36, "HSE06-D3(BJ)": 2.18, "optB88-vdW": 2.4, "rev-vdW-DF2": 2.53, "ωB97M-V": 2.39}, "agreement": "The slab's 5 methods with dispersion span 0.35 eV, or 15% of r²SCAN+rVV10's value."}, {"quantity": "energy of the highest saddle, from the reactants apart", "eV": {"r²SCAN+rVV10": 0.57, "HSE06-D3(BJ)": 0.2, "optB88-vdW": 0.3, "rev-vdW-DF2": 0.8, "ωB97M-V": 0.29}, "agreement": "The slab's 5 methods with dispersion agree on the sign, and span 0.60 eV, or 105% of r²SCAN+rVV10's value."}, {"quantity": "reaction energy with the by-product in the gas, from the reactants apart", "eV": {"r²SCAN+rVV10": 0.53, "HSE06-D3(BJ)": 0.38, "optB88-vdW": 0.36, "rev-vdW-DF2": 0.58, "ωB97M-V": 0.42}, "agreement": "The slab's 5 methods with dispersion agree on the sign, and span 0.22 eV, or 42% of r²SCAN+rVV10's value."}], "states": [{"state": "the saddle", "lengths_Å": {"Ru100–O90": 2.14, "Ru100–C121": 3.09, "Ru100–C122": 3.16, "Ru100–C124": 5.2, "Ru100–C125": 5.17}, "imaginary_wavenumber_per_cm": 41, "bonded_neighbours_Å": {"O90": "Al75 1.79, Al89 1.82, Al54 1.98, Ru100 2.14", "Ru100": "H130 1.99, C106 2.04, C107 2.07, C105 2.15, C108 2.18, O90 2.14", "C121": "C122 1.34, C120 1.50, C126 1.50", "C122": "H132 1.09, C121 1.34, C123 1.49", "C124": "H135 1.09, C125 1.33, C123 1.49", "C125": "H136 1.09, C124 1.33, C126 1.50"}, "bader_charges_e": {"O90": -1.63, "Ru100": 0.33, "C121": -0.04, "C122": -0.04, "C124": -0.03, "C125": -0.04}, "gap_eV": {"r²SCAN+rVV10": 2.27, "HSE06-D3(BJ)": 3.15}, "dipole_e_Å": -0.03}, {"state": "the surface after the step", "is": "a minimum", "lengths_Å": {"Ru100–O90": 2.24}, "bonded_neighbours_Å": {"O90": "Al75 1.70, Al89 1.84, Ru100 2.24", "Ru100": "C107 2.11, C108 2.11, C103 2.14, C104 2.16, C106 2.44, C105 2.45, O71 2.19, O90 2.24"}, "bader_charges_e": {"O90": -1.63, "Ru100": 0.23}, "gap_eV": {"r²SCAN+rVV10": 1.33, "HSE06-D3(BJ)": 2.09}, "band_edges_from_the_vacuum_eV": {"r²SCAN+rVV10": {"highest_filled": -3.95, "lowest_empty": -2.62}, "HSE06-D3(BJ)": {"highest_filled": -4.44, "lowest_empty": -2.35}}, "dipole_e_Å": -0.44, "other_bonds_since_the_reactants": "Al63–O77 and O71–Ru100 formed, and Al54–O90 parted"}], "notes_on_the_results": {"doubts": ["Its saddle is that of one stage of the reaction, and wasn't joined to the reactants and the product, so a higher one may lie on the way."]}}], "rates": {"about": "Rates are by transition-state theory, from each named method's energies on r²SCAN+rVV10's structures, with a value for each temperature. The spread is the range of the methods' logarithms. rev-vdW-DF2 and optB88-vdW are close kin, so their agreement shows little. Gases are ideal, with their translation, rigid rotation, symmetry number and spin. Calculated vibrations are r²SCAN+rVV10's harmonic ones, of the whole molecule and of the surface's light atoms that it engages. A small imaginary one counts as real, and any under 50 cm⁻¹ is raised to that. Estimated vibrations come from a rule of ours, which turns a gas's rigid motions into soft vibrations and is fitted to calculated ones, so their prefactors are only typical ones. On 919 calculated states, most of them outside that fit, it misses the free energy's thermal part by 12% on average (about 13-fold in a rate at 280 °C), and by far more with bulky ligands, so it's shifted to match a like calculated state where there is one. Every site is taken to cover 0.2 nm², to match the calculated one, to ignore its neighbours and to trap each molecule that strikes it while it's empty. Desorption follows from that by detailed balance. “At once” marks a constant over kT/h, about 10¹³ s⁻¹, where this theory fails and no spread is given. A reaction's rate is how fast an unreacted site is converted for good, if that were its only reaction. A product can fall back until its by-product leaves, or until a further step uses it up, which is assumed to take a second. Only the time that a site spends unreacted is counted, so a rate can exceed that step's. The rate includes the wait for a molecule, so it can't exceed the collisions, and methods that all reach that limit may still differ on the barrier. Tunnelling, other conformers and a weakly bound molecule's free gliding are left out, so the spread isn't the whole error. These are single steps on an ideal face, and not rates of growth.", "celsius": [150, 250, 350, 450], "gas_pressure_Pa": 10, "log10_collisions_with_a_site_per_second": [4.2, 4.1, 4.1, 4.0], "the_whole_molecule": {"vibrations": "calculated", "entropy_of_adsorption_J_per_mol_K_at_250_C_and_1_bar": -211, "desorption": {"log10_prefactor_per_second_at_250_C": 18.9, "arrhenius_activation_energy_eV_at_250_C": {"r²SCAN+rVV10": 1.63, "rev-vdW-DF2": 1.57, "optB88-vdW": 1.94, "HSE06-D3(BJ)": 1.82, "ωB97M-V": 1.95}, "log10_rate_constant_per_second": {"r²SCAN+rVV10": [-0.6, 3.2, 5.7, 7.5], "rev-vdW-DF2": [0.2, 3.8, 6.2, 7.9], "optB88-vdW": [-4.2, 0.2, 3.2, 5.4], "HSE06-D3(BJ)": [-2.8, 1.4, 4.2, 6.2], "ωB97M-V": [-4.3, 0.2, 3.2, 5.3], "spread": [4.5, 3.6, 3.0, 2.6]}}, "log10_share_of_sites_taken_if_it_did_not_react": {"r²SCAN+rVV10": [0.0, 0.0, -1.6, -3.4], "rev-vdW-DF2": [0.0, -0.2, -2.1, -3.9], "optB88-vdW": [0.0, 0.0, -0.1, -1.3], "HSE06-D3(BJ)": [0.0, 0.0, -0.3, -2.1], "ωB97M-V": [0.0, 0.0, 0.0, -1.3], "spread": [0.0, 0.2, 2.1, 2.6]}}, "reactions": [{"equation": "Ru(PhEt)(Et-chd) → Ru(PhEt)* + Et-chd (path 1 of 2)", "vibrations": "calculated", "over_its_transition_state_from_the_bound_molecule": {"log10_prefactor_per_second_at_250_C": 15.7, "arrhenius_activation_energy_eV_at_250_C": {"r²SCAN+rVV10": 1.89, "rev-vdW-DF2": 1.99, "optB88-vdW": 1.79, "HSE06-D3(BJ)": 1.77, "ωB97M-V": 1.87}, "log10_rate_constant_per_second": {"r²SCAN+rVV10": [-6.8, -2.5, 0.5, 2.6], "rev-vdW-DF2": [-7.9, -3.4, -0.3, 1.9], "optB88-vdW": [-5.6, -1.5, 1.2, 3.2], "HSE06-D3(BJ)": [-5.3, -1.3, 1.4, 3.4], "ωB97M-V": [-6.6, -2.3, 0.6, 2.7], "spread": [2.6, 2.1, 1.7, 1.5]}}, "log10_reverse_rate_constant_per_second": {"r²SCAN+rVV10": [3.5, 5.3, 6.5, 7.4], "rev-vdW-DF2": [3.9, 5.7, 6.8, 7.7], "optB88-vdW": [4.5, 6.1, 7.2, 8.0], "HSE06-D3(BJ)": [2.4, 4.4, 5.8, 6.8], "ωB97M-V": [2.8, 4.8, 6.1, 7.0], "spread": [2.1, 1.7, 1.4, 1.2]}, "desorption_of_its_by_product": {"log10_prefactor_per_second_at_250_C": 16.8, "arrhenius_activation_energy_eV_at_250_C": {"r²SCAN+rVV10": 0.83, "rev-vdW-DF2": 0.76, "optB88-vdW": 1.07, "HSE06-D3(BJ)": 0.97, "ωB97M-V": 0.98}, "log10_rate_constant_per_second": {"r²SCAN+rVV10": [6.8, 8.8, 10.0, 10.9], "rev-vdW-DF2": [7.7, 9.4, 10.6, 11.4], "optB88-vdW": [4.1, 6.5, 8.1, 9.3], "HSE06-D3(BJ)": [5.1, 7.4, 8.9, 9.9], "ωB97M-V": [5.1, 7.3, 8.8, 9.9], "spread": [3.6, 2.9, 2.5, 2.1]}}, "log10_chance_that_a_colliding_molecule_reacts_before_it_leaves": {"r²SCAN+rVV10": [-6.2, -5.6, -5.2, -4.9], "rev-vdW-DF2": [-8.1, -7.2, -6.5, -6.0], "optB88-vdW": [-2.0, -1.9, -2.0, -2.1], "HSE06-D3(BJ)": [-2.5, -2.7, -2.7, -2.8], "ωB97M-V": [-2.3, -2.5, -2.6, -2.6], "spread": [6.1, 5.3, 4.5, 3.9]}, "log10_rate_per_site_per_second_if_it_were_the_only_reaction": {"r²SCAN+rVV10": [-6.8, -2.5, -1.2, -0.9], "rev-vdW-DF2": [-7.9, -3.6, -2.4, -2.0], "optB88-vdW": [-6.2, -1.7, 1.1, 1.9], "HSE06-D3(BJ)": [-5.3, -1.3, 1.1, 1.3], "ωB97M-V": [-6.6, -2.3, 0.5, 1.4], "spread": [2.6, 2.3, 3.5, 3.9]}}, {"equation": "Ru(PhEt)(Et-chd) → Ru(PhEt)* + Et-chd (path 2 of 2)", "vibrations": "calculated and estimated", "over_its_transition_state_from_the_bound_molecule": {"log10_prefactor_per_second_at_250_C": 15.7, "log10_rate_constant_per_second": {"r²SCAN+rVV10": [-12.1, -6.8, -3.2, -0.5], "rev-vdW-DF2": [-14.1, -8.4, -4.5, -1.7], "optB88-vdW": [-12.5, -7.1, -3.4, -0.8], "HSE06-D3(BJ)": [-9.9, -5.0, -1.7, 0.7], "ωB97M-V": [-12.4, -7.1, -3.4, -0.7], "spread": [4.2, 3.4, 2.8, 2.4]}}, "log10_rate_per_site_per_second_if_it_were_the_only_reaction": {"r²SCAN+rVV10": [-12.1, -6.8, -4.8, -4.0], "rev-vdW-DF2": [-14.1, -8.6, -6.6, -5.6], "optB88-vdW": [-12.5, -7.1, -3.5, -2.1], "HSE06-D3(BJ)": [-9.9, -5.0, -2.0, -1.4], "ωB97M-V": [-12.4, -7.1, -3.4, -2.0], "spread": [4.2, 3.6, 4.6, 4.2]}}]}, "notes_on_the_results": {"doubts": ["The bound molecule comes within 2.7 Å of its periodic image, so its energy includes that contact.", "The face has rearranged under the bound molecule, in that 1 of its Al–O bonds parted. The binding includes that, and no barrier to it was searched for."]}, "run_times": ["placing of the adsorbate's starts, by geometry alone: 9 s on 4 vCPUs (Intel Xeon).", "relaxations with a learned potential, and not DFT, 2 runs (138 atoms): 1 to 57 s each on one shared H100.", "anneals by molecular dynamics, and relaxations with a learned potential, and not DFT, 3 runs (118 to 138 atoms): 45 to 67 s each on one shared H100.", "search for poses with the learned potential PET-MAD-S 1.6.0 and D3 (138 atoms): 2,588 s on 16 vCPUs (AMD EPYC).", "r²SCAN+rVV10 relaxation, with the learned potential PET-MAD choosing the steps, 15 runs (99 to 138 atoms): 65 to 559 s each on 16 vCPUs (AMD EPYC, Intel Xeon).", "r²SCAN+rVV10 single point, with a search for lower electronic states, 17 runs (99 to 138 atoms): 41 to 397 s each on 16 vCPUs (AMD EPYC, Intel Xeon).", "r²SCAN+rVV10 relaxation of a molecule in the DFT code, with the learned potential PET-MAD choosing the steps (39 atoms): 83 s on 16 vCPUs (AMD EPYC).", "r²SCAN+rVV10 single point of a molecule in the DFT code, with a search for lower electronic states (39 atoms): 59 s on 16 vCPUs (AMD EPYC).", "search for the step's paths with the learned potential PET-MAD and D3(BJ) (138 atoms): 11,222 s on 16 vCPUs (AMD EPYC).", "first guesses at the step's saddles with the learned potential PET-MAD and D3(BJ) (138 atoms): 646 s on 16 vCPUs (AMD EPYC).", "searches for saddles and their ends with a learned potential, and not DFT, 3 runs (138 atoms): 18 to 594 s each on one shared H100.", "turning groups about their bonds, with no energies: 2 s on 4 vCPUs (AMD EPYC).", "checks of the proposed structures with the learned potential PET-MAD and D3(BJ) (138 atoms): 455 s on 8 vCPUs (Intel Xeon).", "r²SCAN+rVV10 search for saddles and their ends in the DFT code, with the learned potential PET-MAD choosing the steps (138 atoms): 1,548 s on 32 vCPUs (AMD EPYC).", "r²SCAN+rVV10 search for saddles and their ends in the DFT code, with the learned potential PET-MAD choosing the steps, 3 runs (138 atoms): 3,031 to 4,915 s each on 16 vCPUs (Intel Xeon).", "r²SCAN+rVV10 relaxation of a molecule in the DFT code, with the learned potential PET-MAD choosing the steps, 2 runs (20 atoms): 86 to 94 s each on 8 vCPUs (Intel Xeon).", "r²SCAN+rVV10 single point of a molecule in the DFT code, with a search for lower electronic states, 2 runs (20 atoms): 166 to 171 s each on 8 vCPUs (Intel Xeon).", "rev-vdW-DF2 single point of a molecule in the DFT code, with a search for lower electronic states (39 atoms): 35 s on 16 vCPUs (AMD EPYC).", "optB88-vdW single point of a molecule in the DFT code, with a search for lower electronic states (39 atoms): 29 s on 16 vCPUs (AMD EPYC).", "HSE06-D3(BJ) single point of a molecule in the DFT code, with a search for lower electronic states (39 atoms): 11 s on one H200.", "ωB97M-V single point of a molecule in the DFT code, with a search for lower electronic states (39 atoms): 32 s on one H100.", "rev-vdW-DF2 single point of a molecule in the DFT code, with a search for lower electronic states, 2 runs (20 atoms): 74 to 114 s each on 8 vCPUs (Intel Xeon).", "optB88-vdW single point of a molecule in the DFT code, with a search for lower electronic states, 2 runs (20 atoms): 77 to 121 s each on 8 vCPUs (Intel Xeon).", "HSE06-D3(BJ) single point of a molecule in the DFT code, with a search for lower electronic states (20 atoms): 55 s on 16 vCPUs (Intel Xeon).", "ωB97M-V single point of a molecule in the DFT code, with a search for lower electronic states (20 atoms): 597 s on 16 vCPUs (Intel Xeon).", "rev-vdW-DF2 single point, with a search for lower electronic states, 4 runs (99 to 138 atoms): 44 to 159 s each on 16 vCPUs (AMD EPYC, Intel Xeon).", "optB88-vdW single point, with a search for lower electronic states, 4 runs (99 to 138 atoms): 40 to 103 s each on 16 vCPUs (AMD EPYC, Intel Xeon).", "HSE06-D3(BJ) single point, with a search for lower electronic states, 4 runs (99 to 138 atoms): 134 to 752 s each on 16 vCPUs (AMD EPYC, Intel Xeon).", "ωB97M-V single point, with a search for lower electronic states, 4 runs (99 to 138 atoms): 334 to 2,177 s each on 16 vCPUs (AMD EPYC, Intel Xeon).", "rev-vdW-DF2 single points on 7 structures in the DFT code, with a search for lower electronic states (138 atoms): 514 s on 16 vCPUs (AMD EPYC).", "optB88-vdW single points on 7 structures in the DFT code, with a search for lower electronic states (138 atoms): 399 s on 16 vCPUs (AMD EPYC).", "HSE06-D3(BJ) single points on 7 structures in the DFT code, with a search for lower electronic states (138 atoms): 2,178 s on 16 vCPUs (AMD EPYC).", "ωB97M-V single points on 7 structures in the DFT code, with a search for lower electronic states (138 atoms): 18,564 s on 16 vCPUs (Intel Xeon).", "search for the lowest product with the learned potential PET-MAD and D3(BJ) (138 atoms): 618 s on 16 vCPUs (Intel Xeon).", "r²SCAN+rVV10 search near a path's top in the DFT code, with the learned potential PET-MAD choosing the steps (138 atoms): 1,936 s on 16 vCPUs (Intel Xeon).", "HSE06-D3(BJ) single point of a molecule in the DFT code, with a search for lower electronic states (20 atoms): 169 s on 8 vCPUs (Intel Xeon).", "ωB97M-V single point of a molecule in the DFT code, with a search for lower electronic states (20 atoms): 412 s on 8 vCPUs (Intel Xeon).", "r²SCAN+rVV10 force constants by finite differences in the DFT code, 15 runs (39 to 138 atoms): 63 to 2,470 s each on 16 vCPUs (AMD EPYC, Intel Xeon).", "r²SCAN+rVV10 force constants by finite differences in the DFT code (20 atoms): 890 s on 8 vCPUs (AMD EPYC)."]}